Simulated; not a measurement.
{"material": "amorphous Si₀.₉Zn₀.₁O₁.₉ on monolayer MoS₂", "family": "amorphous insulators on monolayer channels", "design": {"channel": "MoS2", "host": "Si", "guest": "Zn", "share": 0.1, "nitrogen": 0}, "what": "one cell of amorphous Si₀.₉Zn₀.₁O₁.₉", "formula": "Zn4O76Si36", "method": "Quenched from the melt with the learned potential PET-MAD, which also gave the vibrations, and relaxed with its cell in r²SCAN (our DFT code). The gap with vibrations is from one snapshot, so its difference from the gap at rest is noisy. A gap is at Γ. It passes over one filled level for every 20 anions, and up to as many empty ones that are spread over fewer than ten atoms. The optical permittivity is from r²SCAN in VASP.", "check_against_measurements": {"summary": "This method failed its check, against 20 barriers for holes by photoemission on MoS₂ and WS₂ of one or more layers. A change of insulator was 1.31 eV off (root mean square), where 0.5 was allowed and predicting no change gives 1.28. The values were 1.0 eV off, and the worst, one each of TiO₂ and ZnO, 2.5 eV. Three changes of channel on silica were 0.95 eV off, against 0.57. Six conduction edges by internal photoemission were from 0.4 eV too low to 1.4 eV too high. These figures are from before hydrogen was tethered to the anions in the melt. The channel's gap, which the barrier for electrons subtracts, is unchecked, as are the density, the permittivity and the bonds.", "properties": {}}, "caveats": ["By our own rule, a cell is partly crystallised if its cations' strongest Bragg peak is over half a perfect crystal's. Glassy ones have 0.15 to 0.4 of it, and some lie between.", "The hybrid's gaps of these glasses can miss those of real films by about 2 eV either way. Silica's is 9.9 eV against a measured 8.9 (Afanas'ev and Stesmans, 2000)."], "quench_ps": 13.8, "partly_crystallised": false, "density_g_cm3": 2.183, "optical_permittivity_zz": 2.066, "gap_ev": {"r2scan": 5.949, "hse06": 5.682, "dielectric_dependent_pbe0": 8.91, "dielectric_dependent_pbe0_with_vibrations": 8.853}, "cations": {"Si": {"anions_around": 4.0, "median_bond_angstrom": 1.621}, "Zn": {"anions_around": 3.5, "median_bond_angstrom": 1.981}}, "largest_force_left_ev_angstrom": 0.043, "structure_from_learned_potential": {"lattice_angstrom": [[12.331, 0.0, 0.0], [0.0, 12.331, 0.0], [0.0, 0.0, 12.331]], "sites_fractional": [["O", 0.9127, 0.1147, 0.6573], ["O", 0.5232, 0.9283, 0.7657], ["O", 0.6044, 0.2722, 0.2052], ["O", 0.2093, 0.1269, 0.2685], ["O", 0.5845, 0.7642, 0.4387], ["O", 0.5667, 0.9415, 0.5581], ["O", 0.0724, 0.7702, 0.0198], ["Si", 0.1567, 0.3198, 0.5516], ["O", 0.7591, 0.6403, 0.4123], ["O", 0.4799, 0.3852, 0.3346], ["O", 0.5406, 0.1225, 0.6718], ["O", 0.463, 0.7759, 0.1642], ["O", 0.4977, 0.149, 0.8845], ["O", 0.4158, 0.3658, 0.1367], ["Si", 0.2999, 0.483, 0.6973], ["O", 0.2653, 0.6078, 0.6749], ["Si", 0.5365, 0.4397, 0.7707], ["Si", 0.177, 0.0591, 0.8072], ["O", 0.5723, 0.5465, 0.4599], ["O", 0.3002, 0.0094, 0.8322], ["O", 0.1478, 0.6011, 0.9071], ["Si", 0.3201, 0.4549, 0.1241], ["Zn", 0.3815, 0.8481, 0.7163], ["Si", 0.6204, 0.521, 0.9952], ["Si", 0.5589, 0.4913, 0.3373], ["O", 0.3019, 0.7993, 0.8408], ["Si", 0.0809, 0.1198, 0.2334], ["O", 0.8565, 0.9266, 0.5593], ["O", 0.3997, 0.9059, 0.001], ["Si", 0.1795, 0.0748, 0.0259], ["Si", 0.9692, 0.3384, 0.9062], ["Si", 0.1382, 0.7513, 0.1322], ["O", 0.2326, 0.7757, 0.5445], ["O", 0.1118, 0.9448, 0.8064], ["O", 0.2756, 0.4509, 0.8189], ["O", 0.0139, 0.4383, 0.1825], ["Si", 0.8417, 0.5526, 0.8875], ["O", 0.1949, 0.9216, 0.3962], ["O", 0.5414, 0.4823, 0.8958], ["O", 0.5228, 0.3139, 0.7606], ["Si", 0.8456, 0.0001, 0.6698], ["O", 0.0463, 0.2946, 0.6253], ["Si", 0.7349, 0.5648, 0.6734], ["O", 0.0308, 0.0206, 0.303], ["O", 0.6753, 0.4518, 0.2893], ["Si", 0.5017, 0.8382, 0.5108], ["O", 0.2899, 0.1262, 0.0772], ["O", 0.079, 0.083, 0.107], ["O", 0.0239, 0.7535, 0.8147], ["Si", 0.3714, 0.8641, 0.1294], ["Si", 0.1192, 0.5122, 0.2137], ["Si", 0.6952, 0.3683, 0.1879], ["Si", 0.048, 0.6849, 0.9228], ["O", 0.9432, 0.5297, 0.4235], ["O", 0.4153, 0.1828, 0.2494], ["O", 0.3278, 0.5935, 0.4757], ["O", 0.6665, 0.6604, 0.6093], ["Si", 0.4709, 0.192, 0.7637], ["O", 0.8716, 0.4244, 0.8807], ["O", 0.0828, 0.4003, 0.8937], ["Si", 0.1867, 0.4762, 0.9099], ["Si", 0.2351, 0.6455, 0.5499], ["O", 0.5609, 0.6181, 0.0595], ["O", 0.2528, 0.4404, 0.015], ["O", 0.8138, 0.6044, 0.7693], ["O", 0.1236, 0.1254, 0.7086], ["Si", 0.8592, 0.6004, 0.4896], ["Si", 0.4772, 0.2977, 0.2321], ["O", 0.9582, 0.295, 0.0307], ["O", 0.4588, 0.7602, 0.6094], ["O", 0.3475, 0.1928, 0.7244], ["O", 0.0085, 0.2302, 0.2352], ["O", 0.3983, 0.871, 0.4363], ["Zn", 0.4863, 0.0037, 0.8976], ["O", 0.0393, 0.8506, 0.6274], ["Si", 0.0795, 0.902, 0.3356], ["O", 0.5199, 0.5953, 0.2683], ["Si", 0.2898, 0.9022, 0.9151], ["O", 0.1995, 0.9458, 0.0019], ["O", 0.9009, 0.7105, 0.5472], ["Zn", 0.2929, 0.1253, 0.5984], ["O", 0.2642, 0.7892, 0.1246], ["O", 0.3663, 0.5781, 0.1285], ["O", 0.965, 0.2413, 0.8178], ["O", 0.2981, 0.9674, 0.5951], ["O", 0.3621, 0.9737, 0.2032], ["Si", 0.0192, 0.869, 0.7559], ["O", 0.4373, 0.4946, 0.6936], ["O", 0.2275, 0.4371, 0.215], ["Si", 0.6482, 0.6584, 0.4776], ["O", 0.8122, 0.5165, 0.5798], ["Si", 0.0084, 0.1955, 0.7017], ["O", 0.1508, 0.1327, 0.913], ["O", 0.2136, 0.2145, 0.5069], ["O", 0.7184, 0.0125, 0.6958], ["O", 0.648, 0.4776, 0.7144], ["O", 0.9388, 0.6159, 0.9468], ["Si", 0.476, 0.6443, 0.1553], ["Si", 0.5883, 0.0011, 0.6743], ["Si", 0.3217, 0.1023, 0.2037], ["Si", 0.9468, 0.833, 0.5359], ["O", 0.7318, 0.5724, 0.9535], ["Si", 0.2781, 0.8874, 0.4924], ["O", 0.9944, 0.8448, 0.4158], ["O", 0.13, 0.6193, 0.1385], ["O", 0.6569, 0.4235, 0.075], ["O", 0.1125, 0.5993, 0.5342], ["O", 0.9028, 0.9306, 0.7675], ["O", 0.1079, 0.395, 0.4545], ["Zn", 0.4488, 0.6048, 0.5688], ["Si", 0.0726, 0.5186, 0.4401], ["O", 0.0886, 0.8217, 0.2312], ["O", 0.1178, 0.5684, 0.3298], ["Si", 0.9509, 0.3235, 0.1596], ["O", 0.2434, 0.3986, 0.6171], ["O", 0.8212, 0.332, 0.1883]]}, "structure_after_r2scan": {"lattice_angstrom": [[12.312, -0.028, -0.267], [-0.028, 11.951, -0.277], [-0.267, -0.277, 12.877]], "sites_fractional": [["O", 0.9212, 0.1014, 0.6585], ["O", 0.5305, 0.9241, 0.7695], ["O", 0.6048, 0.276, 0.1844], ["O", 0.2053, 0.1381, 0.264], ["O", 0.5902, 0.7688, 0.4438], ["O", 0.5621, 0.9424, 0.5698], ["O", 0.0595, 0.7767, 0.0403], ["Si", 0.1527, 0.304, 0.5565], ["O", 0.7619, 0.63, 0.4181], ["O", 0.486, 0.3907, 0.3174], ["O", 0.5507, 0.1238, 0.6903], ["O", 0.4632, 0.7868, 0.1617], ["O", 0.5087, 0.1513, 0.8929], ["O", 0.418, 0.3688, 0.1235], ["Si", 0.2926, 0.486, 0.6992], ["O", 0.2633, 0.6123, 0.666], ["Si", 0.5368, 0.4504, 0.7723], ["Si", 0.1707, 0.0697, 0.8225], ["O", 0.5743, 0.5475, 0.4484], ["O", 0.297, 0.0297, 0.8493], ["O", 0.1508, 0.6119, 0.9315], ["Si", 0.32, 0.4572, 0.1121], ["Zn", 0.3849, 0.8452, 0.7103], ["Si", 0.6222, 0.5353, 0.9911], ["Si", 0.5639, 0.5002, 0.3241], ["O", 0.3141, 0.8103, 0.8331], ["Si", 0.0765, 0.117, 0.2302], ["O", 0.8578, 0.9091, 0.5649], ["O", 0.3973, 0.913, 0.0049], ["Si", 0.1647, 0.0632, 0.0298], ["Si", 0.961, 0.3428, 0.901], ["Si", 0.1352, 0.7601, 0.1449], ["O", 0.2269, 0.7643, 0.5226], ["O", 0.116, 0.9496, 0.7966], ["O", 0.2622, 0.4693, 0.8157], ["O", 0.0151, 0.4376, 0.1624], ["Si", 0.8362, 0.5613, 0.8853], ["O", 0.1972, 0.9377, 0.4112], ["O", 0.5411, 0.5063, 0.8898], ["O", 0.5403, 0.32, 0.7785], ["Si", 0.8495, 0.9876, 0.6715], ["O", 0.0393, 0.289, 0.6212], ["Si", 0.7357, 0.5679, 0.6708], ["O", 0.0306, 0.0303, 0.3111], ["O", 0.6768, 0.463, 0.2702], ["Si", 0.502, 0.8343, 0.5151], ["O", 0.2733, 0.1268, 0.0794], ["O", 0.0746, 0.0538, 0.115], ["O", 0.0356, 0.757, 0.8295], ["Si", 0.3686, 0.8716, 0.1261], ["Si", 0.1195, 0.5086, 0.2107], ["Si", 0.6941, 0.3758, 0.1698], ["Si", 0.0471, 0.6943, 0.9371], ["O", 0.9365, 0.4968, 0.4287], ["O", 0.4138, 0.1913, 0.2385], ["O", 0.3259, 0.57, 0.4781], ["O", 0.6749, 0.666, 0.6043], ["Si", 0.4834, 0.1968, 0.7781], ["O", 0.8602, 0.4279, 0.8797], ["O", 0.0738, 0.4096, 0.892], ["Si", 0.1831, 0.4824, 0.9107], ["Si", 0.2336, 0.6323, 0.5419], ["O", 0.5664, 0.6288, 0.0647], ["O", 0.2542, 0.4329, 0.0042], ["O", 0.8121, 0.6089, 0.7698], ["O", 0.1303, 0.1456, 0.7296], ["Si", 0.8612, 0.5812, 0.4914], ["Si", 0.4802, 0.3028, 0.2156], ["O", 0.9515, 0.2915, 0.0156], ["O", 0.4612, 0.7508, 0.6036], ["O", 0.3605, 0.2029, 0.7349], ["O", 0.0024, 0.2276, 0.2136], ["O", 0.3971, 0.867, 0.4426], ["Zn", 0.4967, 0.0009, 0.8988], ["O", 0.0446, 0.8344, 0.6352], ["Si", 0.0816, 0.9121, 0.3493], ["O", 0.519, 0.607, 0.2636], ["Si", 0.294, 0.9107, 0.9126], ["O", 0.1941, 0.936, 0.9892], ["O", 0.918, 0.6945, 0.5379], ["Zn", 0.2977, 0.1184, 0.6232], ["O", 0.2592, 0.7975, 0.1265], ["O", 0.3684, 0.5838, 0.1172], ["O", 0.9558, 0.2475, 0.8082], ["O", 0.3053, 0.9535, 0.6066], ["O", 0.3583, 0.9819, 0.2024], ["Si", 0.0247, 0.8616, 0.7572], ["O", 0.4303, 0.4902, 0.6973], ["O", 0.2322, 0.4401, 0.1999], ["Si", 0.6536, 0.6595, 0.478], ["O", 0.8114, 0.5098, 0.584], ["Si", 0.008, 0.1972, 0.7027], ["O", 0.1252, 0.1284, 0.9281], ["O", 0.2102, 0.1904, 0.5265], ["O", 0.725, 0.0045, 0.6989], ["O", 0.6392, 0.4905, 0.708], ["O", 0.9371, 0.6231, 0.9453], ["Si", 0.4785, 0.652, 0.1519], ["Si", 0.5934, 0.9978, 0.6845], ["Si", 0.3138, 0.1107, 0.1999], ["Si", 0.9562, 0.8232, 0.538], ["O", 0.7309, 0.5894, 0.9503], ["Si", 0.2794, 0.8833, 0.4963], ["O", 0.0018, 0.8533, 0.4272], ["O", 0.1301, 0.6265, 0.157], ["O", 0.6578, 0.431, 0.0609], ["O", 0.1125, 0.5792, 0.5254], ["O", 0.9059, 0.9185, 0.7657], ["O", 0.1094, 0.3665, 0.4527], ["Zn", 0.451, 0.5885, 0.5642], ["Si", 0.0681, 0.491, 0.4357], ["O", 0.0944, 0.8295, 0.2466], ["O", 0.1071, 0.5393, 0.3303], ["Si", 0.9468, 0.3219, 0.1401], ["O", 0.2353, 0.3923, 0.6233], ["O", 0.8195, 0.3363, 0.1688]]}, "run_times": ["r²SCAN and HSE06 on the channel in our DFT code, 2 runs (3 to 12 atoms): 8 to 30 s each on 16 vCPUs (AMD EPYC, Intel Xeon).", "melt, quench and vibrations of the glass with PET-MAD, 6 runs (116 atoms): 1,247 to 2,965 s each on 4 vCPUs (AMD EPYC, Intel Xeon).", "r²SCAN relaxation of the glass in our DFT code, 6 runs (116 atoms): 167 to 259 s each on 16 vCPUs (AMD EPYC, Intel Xeon).", "levels of the glass in our DFT code, once with HSE06 and twice with dielectric-dependent PBE0, 6 runs (116 atoms): 216 to 389 s each on 16 vCPUs (AMD EPYC, Intel Xeon).", "melt and quench of the film with PET-MAD, 16 runs (140 atoms): 1,826 to 2,728 s each on 4 vCPUs (AMD EPYC).", "relaxation of the sheet on the film with PET-MAD and D3, 16 runs (176 atoms): 410 to 1,169 s each on 4 vCPUs (AMD EPYC).", "r²SCAN+rVV10 relaxation of the stack in our DFT code, 16 runs (176 atoms): 52 to 173 s each on 16 vCPUs (AMD EPYC, Intel Xeon)."]}